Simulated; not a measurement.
{"formula": "K3LiPb2O6", "space_group": "C2/m", "property": "orbital make-up of the electronic states", "method": {"name": "r²SCAN, with Löwdin's projections of the states", "program": "our DFT code", "known_error": "In our tests on 61 crystals, our DFT code and VASP agreed within 0.05 eV on a centre and 1 point on a share nine times in ten, but another choice of orbitals often changes a share by 10 to 60% of itself, and typically moves a centre by 0.1 eV, or by 0.3 for an early metal's d and 0.7 for a metal's p."}, "notes": ["Our DFT code projects the states on free atoms' orbitals, made orthogonal by Löwdin's method, and our own script averages over energy, so counts and shares are approximate.", "A shell's centre is the mean energy of the middle 80% of its filled states, over all its element's atoms, and its marks are the means around their 10% and 90% points. Its count includes its share of the bonds, so a formally empty shell has one too.", "What a shell has below the lowest energy that is counted, as in the 2s bands of N, O and F, is left out, so its count can be short.", "Energies are from the valence-band top, and states are counted down to −12 eV, or −17 for K 3p and Pb 6s. A shell may have gaps between its marks, so its centre is a mean and needn't be a level. Weight in a distant band can pull a mark far out, and the centre too.", "The shares of the highest filled and the lowest empty state are means over any states that are degenerate with them. Those within 0.3 eV can differ, since a flatter band nearby can outweigh that state.", "These states are calculated without spin–orbit coupling, which would split Pb 6p.", "The remaining notes are on the crystal's structure and ground state.", "The gap in r²SCAN is typically 20 to 30% too narrow, by our tests."], "caution": "Some of these results are doubtful; see the notes after them.", "structure": {"cell": {"a": 5.774, "b": 10.045, "c": 6.4, "beta": 107.22}, "sites": [["K", "2a", 0, 0, 0], ["K", "4g", 0, 0.3431, 0], ["Li", "2d", 0, 0.5, 0.5], ["Pb", "4h", 0, 0.167, 0.5], ["O", "4i", 0.2161, 0, 0.6872], ["O", "8j", 0.2399, 0.3242, 0.6938]], "relaxed_in": "r²SCAN", "starting_structure": "a calculated one from the Alexandria database"}, "values": {"filled_shells": {"K 3p": {"electrons_per_atom": 5.9, "centre_eV": -11.91, "lower_mark_eV": -12.4, "upper_mark_eV": -11.7}, "Pb 6s": {"electrons_per_atom": 1.0, "centre_eV": -6.15, "lower_mark_eV": -6.7, "upper_mark_eV": -5.5}, "Pb 6p": {"electrons_per_atom": 0.9, "centre_eV": -2.48, "lower_mark_eV": -3.1, "upper_mark_eV": -1.4}, "O 2p": {"electrons_per_atom": 5.0, "centre_eV": -1.09, "lower_mark_eV": -3.5, "upper_mark_eV": -0.1}}, "shares_within_0.3_eV_of_the_valence_band_top_percent": {"O 2p": 96, "the rest": 4}, "shares_within_0.3_eV_of_the_conduction_band_bottom_percent": {"O 2p": 41, "Pb 6s": 18, "the rest": 41}, "shares_of_the_highest_filled_state_percent": {"O 2p": 97, "the rest": 3}, "shares_of_the_lowest_empty_state_percent": {"O 2p": 37, "Pb 6s": 17, "the rest": 47}}, "ground_state": {"method": "r²SCAN", "program": "our DFT code", "energy_above_hull_meV_per_atom": 0, "magnetic_order": "none"}, "notes_on_the_results": {"notes": ["The highest energy at which K 3p holds most of the states is −11.56 eV, and the next band begins 4.75 eV above that.", "The rest of the states lies in shells that aren't named, such as most elements' outer s, or in no orbital, as between the atoms. At the conduction-band bottom it is so large that the named shells are a poor description. Most metals' empty p shells aren't projected on, so their neighbours' counts and shares take in part of that weight."]}, "run_times": {"this_property": ["Our DFT code, r²SCAN single point with density of states (12 atoms, 100 k-points, 1,296-point k-mesh for the density of states): 26 s on 16 vCPUs (Intel Xeon)."]}}